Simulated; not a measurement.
{"formula": "MnCo4Ga5", "space_group": "P4/mmm", "property": "surface energy and work function", "of": {"face": "(1 0 0)", "terminations": ["MnCo4, with 5 Ga at 1.44 Å beneath it as cut", "5 Ga, with MnCo4 at 1.44 Å beneath it as cut"]}, "method": {"name": "r²SCAN on a slab", "program": "dft", "known_error": "In our r²SCAN tests on four faces of Fe and Ni, work functions were 0.25 to 1.0 eV too low, and Fe's mean surface energy matched measurement; other magnets' are untested."}, "notes": ["The slab was started in the crystal's magnetic order, and no other was tried at the face.", "The surface stress is rough: in our test on one face of a metal, it went from 0.8 to 1.9 N/m with the mesh and the thickness.", "The moments are sizes, for each element's outermost atoms, however deep those lie. Each is within a sphere whose radius is about 0.4 of its atom's shortest bond, so a change in that bond at the face changes the value by that alone.", "The slab's two sides differ, so its energy and stress are their means, and any pair of numbers is in the order of the terminations.", "The slab is bare and stoichiometric. A learned potential (PET-OMat) chose its cut and starting positions, from which r²SCAN relaxed it, with its middle held. A reconstruction may have been missed, and no other thickness was tried.", "The remaining notes are on the crystal's structure and ground state.", "r²SCAN puts the magnetic metals Cr, Fe and Co too low in energy beside many of their compounds, so one that has been made can seem unstable, most of all where that element is among its competing phases.", "r²SCAN can give a metal moments that are too large, or that the real one lacks, and can choose the wrong order."], "structure": {"cell": {"a": 2.888, "c": 14.476}, "sites": [["Mn", "1a", 0, 0, 0], ["Co", "2g", 0, 0, 0.2092], ["Co", "2g", 0, 0, 0.4034], ["Ga", "1d", 0.5, 0.5, 0.5], ["Ga", "2h", 0.5, 0.5, 0.1142], ["Ga", "2h", 0.5, 0.5, 0.3069]], "relaxed_in": "r²SCAN", "starting_structure": "a calculated one from the Alexandria database", "slab": {"atoms": 80, "thickness_A": 11.6, "surface_cell": {"a": 2.89, "b": 28.95, "gamma": 90.0}}}, "values": {"mean_surface_energy_J_per_m2": 2.04, "work_function_eV": [4.13, 3.99], "mean_tensile_surface_stress_averaged_over_directions_N_per_m": 1.9, "outer_atoms_move_out_from_slab_middle_A": [{"Mn": 0.03, "Co": 0.09}, {"Ga": -0.01}], "moment_within_spheres_of_topmost_atoms_μB": [{"Mn": 4.0, "Co": 1.71}, {"Mn": 3.29, "Co": 1.08}], "their_moment_within_spheres_in_the_crystal_μB": [{"Mn": 3.18, "Co": 0.78}, {"Mn": 3.18, "Co": 0.78}]}, "ground_state": {"method": "r²SCAN", "program": "dft", "energy_above_hull_meV_per_atom": 33, "magnetic_order": "antiferromagnetic"}, "notes_on_the_results": {"notes": ["The cut breaks 38.3 Co–Ga (2.46 to 2.48 Å), 12.0 Ga–Ga (2.89 Å), 9.6 Co–Co (2.89 Å), 9.6 Mn–Ga (2.63 Å) and 2.4 Mn–Mn (2.89 Å) bonds per nm², for the two new faces together.", "Another cut of this face gives 1.99 J/m²."]}, "run_times": {"this_property": ["The learned potential PET-OMat, first guess at the structure, which DFT may not use (20 atoms): 11 s on 4 vCPUs (AMD EPYC).", "The learned potential PET-OMat, screening and relaxations of candidate slabs, 3 runs (at most 96 atoms): from 54 s (1 face) to 2.5 min (5 faces) on 16 vCPUs, summing to 5.1 min.", "r²SCAN relaxation in a fixed cell (20 atoms, 169 k-points, spin-polarised, cell with vacuum, 4 steps): 2.5 min on 4 vCPUs (AMD EPYC).", "r²SCAN relaxation in a fixed cell, 4 runs (spin-polarised, cell with vacuum): from 74 s (40 atoms, 91 k-points, 5 steps) to 12 min (80 atoms, 26 k-points, 6 steps) on 16 vCPUs (AMD EPYC), summing to 24 min.", "r²SCAN single point, 4 runs (20 atoms, spin-polarised): from 1.9 min (1,083 k-points) to 6.3 min (874 k-points) on 4 vCPUs, summing to 15 min.", "r²SCAN single point (40 atoms, 190 k-points, spin-polarised, cell with vacuum): 8 s on one H100 GPU.", "r²SCAN single point, 4 runs (spin-polarised): from 2.7 min (40 atoms, 570 k-points) to 10 min (80 atoms, 38 k-points, cell with vacuum) on 16 vCPUs, summing to 21 min.", "Together these used 14 vCPU-hours and 8 s of an H100.", "These runs were for 5 cuts of its faces together."]}}